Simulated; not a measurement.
{"formula": "NaLi2Ru6O12", "space_group": "P-6", "property": "surface energy and work function", "of": {"face": "(1 1 -2 0)", "terminations": ["Li (out of NaLi2), with O at 0.20 Å beneath it as cut", "NaLi (out of NaLi2), with O at 0.26 Å beneath it as cut"]}, "method": {"name": "r²SCAN on a slab", "program": "dft", "known_error": "In our r²SCAN tests on four faces of Fe and Ni, work functions were 0.25 to 1.0 eV too low, and Fe's mean surface energy matched measurement; other magnets' are untested."}, "notes": ["The slab was started in the crystal's magnetic order, and no other was tried at the face.", "The surface stress is rough: in our test on one face of a metal, it went from 0.8 to 1.9 N/m with the mesh and the thickness.", "The moments are sizes, for each element's outermost atoms, however deep those lie. Each is within a sphere whose radius is about 0.4 of its atom's shortest bond, so a change in that bond at the face changes the value by that alone.", "The cut shares one plane's atoms unevenly between the two sides, and a face that ends in a whole plane can have very different values.", "The slab's two sides differ, so its energy and stress are their means, and any pair of numbers is in the order of the terminations.", "The slab is bare and stoichiometric. A learned potential (PET-OMat) chose its cut and starting positions, from which r²SCAN relaxed it, with its middle held. A reconstruction may have been missed, and no other thickness was tried.", "The remaining notes are on the crystal's structure and ground state.", "Without a U, r²SCAN can turn an insulating oxide or halide with moments into a metal.", "r²SCAN can give a metal moments that are too large, or that the real one lacks, and can choose the wrong order."], "caution": "The crystal's structure or ground state is in some doubt; see the notes after the results.", "values": {"mean_surface_energy_J_per_m2": 1.38, "work_function_eV": [5.02, 3.87], "mean_tensile_surface_stress_averaged_over_directions_N_per_m": 0.1, "outer_atoms_move_out_from_slab_middle_A": [{"Li": -0.38}, {"Li": -0.43, "Na": -0.37}], "moment_within_spheres_of_topmost_atoms_μB": [{"Ru": 0.29}, {"Ru": 0.15}], "their_moment_within_spheres_in_the_crystal_μB": [{"Ru": 0.29}, {"Ru": 0.44}]}, "structure": {"cell": {"a": 9.425, "c": 2.743}, "sites": [["Na", "1a", 0, 0, 0], ["Li", "1c", "1/3", "2/3", 0], ["Li", "1f", "2/3", "1/3", 0.5], ["Ru", "3j", 0.0151, 0.3535, 0], ["Ru", "3k", 0.3608, 0.346, 0.5], ["O", "3j", 0.1112, 0.8061, 0], ["O", "3j", 0.5463, 0.4122, 0], ["O", "3k", 0.1323, 0.5382, 0.5], ["O", "3k", 0.2804, 0.103, 0.5]], "relaxed_in": "r²SCAN", "starting_structure": "a calculated one from the Materials Project", "slab": {"atoms": 63, "thickness_A": 14.1, "surface_cell": {"a": 2.74, "b": 16.32, "gamma": 90.0}}}, "ground_state": {"method": "r²SCAN", "program": "dft", "energy_above_hull_meV_per_atom": 46, "magnetic_order": "ferrimagnetic"}, "notes_on_the_results": {"notes": ["The cut breaks 8.9 Li–O (2.14 to 2.15 Å), 8.9 Na–O (2.52 to 2.69 Å) and 8.9 Ru–O (1.95 to 2.05 Å) bonds per nm², for the two new faces together.", "Another cut of this face gives 1.53 J/m², as the mean of its two sides.", "Another cut of this face gives 1.4 J/m², as the mean of its two sides.", "The remaining notes are on the crystal's structure and ground state.", "The crystal's relaxation moved far from the starting structure.", "The crystal's relaxation began in space group P-3 with 21 atoms in the primitive cell, and didn't keep that symmetry.", "Another structure of this formula, one from the Materials Project in space group P-1, lies 33 meV per atom below the crystal.", "The ground state leaves out spin–orbit coupling, which is strong on Ru, and can change or remove the moments, and with them the order and any gap."]}, "run_times": {"this_property": ["The learned potential PET-OMat, first guess at the structure, which DFT may not use (21 atoms): 16 s on 4 vCPUs (AMD EPYC).", "The learned potential PET-OMat, screening and relaxations of candidate slabs, 5 runs: from 91 s (at most 96 atoms, 1 face) to 5.7 min (at most 96 atoms, 6 faces) on 16 vCPUs, summing to 15 min.", "r²SCAN relaxation in a fixed cell, 6 runs (spin-polarised, cell with vacuum): from 7.7 min (63 atoms, 42 k-points, 6 steps) to 37 min (84 atoms, 28 k-points, 19 steps) on 16 vCPUs, summing to 86 min.", "r²SCAN single point, 10 runs (spin-polarised): from 3.7 min (21 atoms, 960 k-points) to 18 min (84 atoms, 60 k-points, cell with vacuum) on 16 vCPUs (AMD EPYC), summing to 79 min.", "Together these used 48 vCPU-hours.", "These runs were for 6 cuts of its faces together."]}}